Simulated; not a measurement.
{"formula": "BaPu2Cl8", "space_group": "P-1", "property": "refractive index and optical absorption", "method": {"name": "r²SCAN+rVV10 by independent particles, moved to HSE06's gap, without excitons, local fields, phonons or spin–orbit coupling", "program": "dft", "known_error": "We have no test on magnets, and in our tests on 54 other crystals with direct gaps over 1.2 eV, it missed the refractive index measured below the gap by 3% on average."}, "notes": ["Spin–orbit coupling, which is left out, splits a partly filled f shell, and may change the gap and this spectrum markedly.", "The onsets share the error of HSE06's gap. We have no test on such magnets, and in our tests on four magnetic dioxides of actinides HSE06 missed the measured gap by 0.3 eV on average.", "Coordinates of k are in the reciprocal axes of the conventional cell.", "The remaining notes are on the crystal's structure and ground state.", "A partly filled 5f shell has several states in r²SCAN, and a calculation can end in one that is up to 0.1 eV per atom above the lowest, with another gap and another ranking of the magnetic orders. An order of the 5f electrons can distort a crystal far more here than it really does: in our tests it strained a cubic one by 3.5%.", "r²SCAN puts the filled 5f levels of plutonium too high and the empty ones too low, so the real gap may be much wider than r²SCAN's, as it was by 1.5 to 2 eV in our tests of three dioxides.", "With spin–orbit coupling a gap in r²SCAN+rVV10 is usually too narrow, so it needn't be nearer the real one than the gap without.", "r²SCAN+rVV10 can choose the wrong magnetic order, or give one to a crystal that really has none."], "caution": "Some of these results are doubtful; see the notes after them.", "values": {"refractive_index_at_long_wavelengths": 1.85, "electronic_permittivity": 3.43, "refractive_index_at_589_nm": 1.88, "refractive_index_at_589_nm_by_polarisation": {"at 54° from a": 1.86, "at 38° from b": 1.89, "at 32° from c": 1.91}, "birefringence_at_long_wavelengths": 0.045, "birefringence_at_589_nm": 0.05, "abbe_number": 36, "onset_of_direct_absorption_at_1_per_μm_eV": 3.4, "onset_above_band_gap_eV": 0.06, "onset_of_direct_absorption_at_10_per_μm_eV": 5.82, "direct_absorption_at_589_nm_per_μm": 0, "efficiency_of_an_ideal_solar_cell_0.5_μm_thick_by_direct_absorption_percent": 1.6}, "structure": {"cell": {"a": 5.396, "b": 7.324, "c": 7.84, "alpha": 111.53, "beta": 95.41, "gamma": 97.85}, "sites": [["Ba", "1a", 0, 0, 0], ["Pu", "2i", 0.4989, 0.3227, 0.681], ["Cl", "2i", 0.007, 0.7238, 0.2277], ["Cl", "2i", 0.2063, 0.3722, 0.3903], ["Cl", "2i", 0.3685, 0.9305, 0.6536], ["Cl", "2i", 0.4495, 0.6988, 0.9516]], "relaxed_in": "r²SCAN+rVV10", "starting_structure": "a calculated one from the Alexandria database"}, "ground_state": {"method": "r²SCAN+rVV10", "program": "dft", "energy_above_hull_meV_per_atom": 12, "magnetic_order": "ferromagnetic", "kind_of_order_is_decided_in_this_method": false}, "notes_on_the_results": {"notes": ["Every transition is moved up by 2.54 eV, which makes the least direct gap 3.40 eV, as in HSE06. The band gap in HSE06 is 3.33 eV, and without phonons nothing is absorbed between the two.", "The transition across r²SCAN+rVV10's least direct gap, at the zone-boundary point k = (0.5, −0.5, 0.5), is forbidden or nearly so: its Kane energy 2|p|²/m is under 0.01 eV. No transition at that point up to 3.0 eV higher has a mean Kane energy of 1 eV.", "The polarisations' onsets lie close together: their spread, from where one reaches 1 per μm to where all do, is 0.04 eV.", "Up to 10 eV, the mean ε₂, smoothed by 0.1 eV, has a peak of 0.44 at 3.5 eV.", "The shift exceeds the gap that it corrects, so the strength of the absorption near the edge is uncertain. Where that absorption is strong, the index is uncertain too, even at long wavelengths. In a magnet one shift for all transitions is crude, and those within an ion's own shell, which colour many such crystals, are missing. With Pu, spin–orbit coupling could lower the edge by anything from almost nothing to about 1.2 eV, and no value from this spectrum is corrected for that. If p, d or f levels of Pu form a band edge, spin–orbit coupling mixes them, which can brighten a weak or forbidden transition, though not one that parity forbids. r²SCAN+rVV10 misplaces the f levels of Pu, so the transitions from or to them are unreliable.", "The remaining notes are on the crystal's structure and ground state.", "The crystal's relaxation began in space group C2/m with 11 atoms in the primitive cell, and didn't keep that symmetry.", "The ground state's moments on plutonium are the spins alone, without the orbital moments that spin–orbit coupling brings. The real moments on plutonium, and their order, may be quite different, or they may vanish.", "The magnetic order is undecided, since the lowest states are too close to rank with confidence.", "The gap depends on the order: in r²SCAN+rVV10 and on the same k-points, another state, with opposed spins and no net moment, has a gap that is 0.06 eV wider."]}, "run_times": {"this_property": ["HSE06 single point with band energies, 2 runs (11 atoms, 36 k-points, bands at 8 k-points, spin-polarised): 9.1 to 16 min each on 16 vCPUs (Intel Xeon).", "PBEsol+U single point, 2 runs (11 atoms, 12 k-points, spin-polarised): 11 to 64 s each on 4 vCPUs (Intel Xeon).", "PBEsol+U search for the lowest filling of the orbitals (11 atoms, 12 k-points, spin-polarised, light settings): 2.0 min on 4 vCPUs (Intel Xeon).", "r²SCAN+rVV10 single point with independent-particle optics, 2 runs (11 atoms, 140 k-points, spin-polarised): 3.3 min (1 k-point for the optics, 46 empty bands) and 10 min (81 empty bands, k·p interpolation between the k-points) on 16 vCPUs (Intel Xeon).", "Together these used 11 vCPU-hours."]}}